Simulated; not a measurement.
{"formula": "BaMg2ZnGe", "space_group": "I4mm", "property": "optical response and colour of a metal", "method": {"name": "r²SCAN", "program": "dft", "known_error": "In our tests on 21 metals, its reflectance near 633 nm missed the measured one by 4 percentage points in the median, but by 19 to 28 in copper, TiN and AuAl₂, and in an earlier test by 38 in VN."}, "notes": ["The spectrum is that of independent particles, without local fields or spin–orbit coupling. The free electrons' damping isn't calculated, but taken as 0.1 eV. The transitions between bands are smeared by 0.1 eV, and their lifetimes, which would smooth peaks and dips, are left out.", "A reflectance is a flat surface's at normal incidence, and the colour is that of its mirror reflection in daylight. They and ε are means over polarisations. The film is free-standing and has that mean ε, and the sunlight is AM1.5G. The sphere is far smaller than the wavelength, and a value for a range is a mean over photon energy.", "The lowest plasmon is taken as the first energy at which ε₁ rises through zero with an ε₂ under 2, or under 5 if that zero is sharp. The strongest peak of energy loss can lie far higher. Over 8 eV ε₁ often grazes zero, so the plasmon can be many eV wide, and another zero could have counted. Its energy hasn't been tested against measurement."], "values": {"unscreened_plasma_energy_of_free_electrons_eV": 3.78, "least_unscreened_plasma_energy_over_polarisations_eV": 3.42, "polarisation_of_plasmon_and_onset": "across c", "lowest_plasmon_eV": 11.05, "interband_onset_eV": null, "reflectance_percent": {"450 nm": 49, "550 nm": 54, "633 nm": 59, "650 nm": 58}, "permittivity_at_633_nm": {"ε1": -3.9, "ε2": 24}, "interband_ε2": {"0.5 eV": 18, "0.75 eV": 13, "1 eV": 8.9, "1.25 eV": 15, "1.5 eV": 26, "2 eV": 22, "3 eV": 11, "5 eV": 5.1}, "plasmonic_quality_−ε1/ε2_at_633_nm": 0.16, "colour_CIELAB": {"L*": 79, "a*": 4, "b*": 6, "C*": 7}, "sunlight_absorbed_by_an_opaque_piece_percent": 47, "daylight_through_a_10_nm_film_percent": 27, "width_of_hyperbolic_range_eV": 0.0, "absorption_of_a_small_sphere_in_water_um2_per_um3": {"400 to 700 nm": 18, "700 to 1350 nm": 4.9}, "mean_interband_ε2_from_800_to_2500_nm": 15}, "structure": {"cell": {"a": 4.603, "c": 11.886}, "sites": [["Ba", "2a", 0, 0, 0], ["Mg", "4b", 0, 0.5, 0.2426], ["Zn", "2a", 0, 0, 0.3886], ["Ge", "2a", 0, 0, 0.6069]], "relaxed_in": "r²SCAN", "starting_structure": "a calculated one from the Open Quantum Materials Database"}, "ground_state": {"method": "r²SCAN", "program": "dft", "energy_above_hull_meV_per_atom": 42, "magnetic_order": "none"}, "notes_on_the_results": {"notes": ["The free electrons' plasma energy is 3.78 eV (3.9 across c and 3.4 along c). The plasmon is given for light polarised across c, where the crystal conducts best. That polarisation's ε₁ first rises through zero at 0.96 eV, but with an ε₂ of 7.9 that is too damped to count as a plasmon. The lowest zero that is sharp, or has little loss, is the plasmon at 11.05 eV.", "Up to 8 eV, the mean ε₂ of the transitions between bands has local peaks of 19 at 0.5 eV and 29 at 1.7 eV. For light polarised across c, the ε₂ of the transitions between bands is already over 1 at 0.3 eV, the lowest energy that is looked at, so no onset is given. A clear window, in which it stays under 1 just above the plasmon, is looked for only where the plasmon lies under 5 eV.", "At 633 nm, by axis, ε is −0.38 + 22i across c and −11 + 28i along c. Depending on the polarisation, it reflects 55% across c and 67% along c, a contrast of 11 points by the unrounded values.", "Between 0.5 and 5 eV, a small sphere of it in water absorbs with its most prominent peak at 0.92 eV, where its cross-section for each volume is 9.2 μm² per μm³ and ε is −1.8 + 8.1i for the polarisation that absorbs most. By 5 eV that cross-section has risen further, to 105. The sphere's plasmon needs ε₁ near −3.5 and a small ε₂.", "From 3.00 eV to 3.49 eV, ε₁ is negative for one polarisation and positive for another, and that is the widest of several such stretches. But to count as hyperbolic it has to be larger in size than ε₂ in both, and no such range is 0.05 eV wide. Within that stretch it comes nearest at 3.32 eV, where ε is 2.0 + 10i across c and −6.4 + 9.5i along c."]}, "run_times": {"this_property": ["r²SCAN single point with independent-particle optics (5 atoms, 512 k-points, 70 bands, k·p interpolation between the k-points): 53 s on 4 vCPUs (AMD EPYC)."]}}